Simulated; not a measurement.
{"material": "VPt on Si(001)", "family": "metallic compounds on silicon and germanium", "design": {"semiconductor": "Si", "face": "(001)", "contact": "VPt"}, "name": "VPt on Si(001)", "semiconductor": "Si", "semiconductor_face": "(001)", "contact": "VPt", "contact_structure": "relaxed from COD 1538690", "contact_space_group": "P4/mmm", "spin": "none, so any magnetic order is left out", "terminating_element": null, "segregated_element": null, "method": "Periodic cells of alternating semiconductor and contact, each with two interfaces and its own orientation of the contact, which takes the strain. The learned potential PET-MAD chose each cell's endings and arrangement. Our DFT code then relaxed all but the semiconductor's middle in r²SCAN (PAW, 480 eV). A barrier joins r²SCAN's Fermi level to the bulk's HSE06 band edges through the electrostatic potential in that middle, with spin–orbit coupling in the valence edge. It and the interface energy are means of the cell's two interfaces. The interface energy is against the bulk semiconductor and the strained contact, whose strain energy is the learned potential's, at the chemical potentials given, which are in the middle of any range that is left free, and against the pure element for any added atoms. That with no reservoir has each cell at the potentials that favour it least, of those that the two crystals allow. A relaxation has settled once its forces are under 0.12 eV/Å and the next step promises under 0.03 eV, or once they are under 0.35 eV/Å and two steps have gained under 0.03 eV.", "check_against_measurements": {"summary": "This method failed its comparison with measurements on such contacts. Against published barriers of 12 compound contacts on Si and Ge, half of them sputtered nitrides and most with one reading, it was 0.30 eV off (root mean square). The difference between two contacts was 0.36 eV off, which is worse than the 0.26 eV of predicting none, and had the right sign in only 7 of 18 pairs that differ by 0.2 eV or more. Three of the nitrides, including the worst miss, had an amorphous layer at the interface, which the calculation lacks, but it fails without them too. SiGe and interface energies are unchecked. So these values are this method's, and aren't known to be a real contact's.", "properties": {}}, "notes": ["every interface is clean and at 0 K; the search lets the outer 3 to 4 Å of each crystal mix, which for a reactive metal can take up most or all of the contact, as that may be only 11 Å thick", "the search is short and can miss the lowest arrangement, and the barriers have no image lowering or band bending", "the k-mesh is shifted to leave out the zone's centre, so states at a band's very edge aren't sampled; a negative barrier means that the Fermi level lies in the band, and its size is rough", "VASP supplied the band edges' small steps from the k-mesh to the true extrema, and the spin–orbit shift"], "caution": "Some of these results are doubtful; see the notes after them.", "electron_barrier_eV": 0.44, "hole_barrier_eV": 0.68, "hse06_band_gap_eV": 1.12, "interface_energy_J_per_m2": 0.34, "interface_energy_with_no_reservoir_J_per_m2": 1.12, "values_are": "means over the cells", "cells_without_a_result": 0, "barrier_standard_error_eV": 0.12, "barrier_standard_error_is": "from these cells' scatter", "chemical_potentials_against_the_elements_eV": {"Si": 0.0, "V": -0.62, "Pt": -0.62}, "cells": [{"contact_face": "(001)", "contact_strains_percent": [1.3, 1.3], "area_angstrom2": 59.2, "formula": "Pt32Si64V24", "electron_barrier_eV": 0.45, "hole_barrier_eV": 0.67, "interface_energy_J_per_m2": 0.13, "k_mesh": [4, 4, 1], "largest_force_eV_per_angstrom": 0.021, "relaxation_settled": true, "thickest_mixed_layer_angstrom": 0.0, "contact_atoms": 56, "contact_atoms_over_3.6_angstrom_from_the_semiconductors": 32, "structure_from_the_learned_potential": {"lattice_angstrom": [[7.693, 0.0, 0.0], [0.0, 7.693, 0.0], [1.915, -3.863, 35.035]], "species": ["V", "V", "V", "V", "V", "V", "V", "V", "Pt", "Pt", "Pt", "Pt", "Pt", "Pt", "Pt", "Pt", "Si", "Si", "Si", "Si", "Si", "Si", "Si", "Si", "Si", "Si", "Si", "Si", "Si", "Si", "Si", "Si", "Si", "Si", "Si", "Si", "Si", "Si", "Si", "Si", "Si", "Si", "Si", "Si", "Si", "Si", "Si", "Si", "Si", "Si", "Si", "Si", "Si", "Si", "Si", "Si", "Si", "Si", "Si", "Si", "Si", "Si", "Si", "Si", "Si", "Si", "Si", "Si", "Si", "Si", "Si", "Si", "Si", "Si", "Si", "Si", "Si", "Si", "Si", "Si", "Pt", "Pt", "Pt", "Pt", "Pt", "Pt", "Pt", "Pt", "V", "V", "V", "V", "V", "V", "V", "V", "Pt", "Pt", "Pt", "Pt", "Pt", "Pt", "Pt", "Pt", "V", "V", "V", "V", "V", "V", "V", "V", "Pt", "Pt", "Pt", "Pt", "Pt", "Pt", "Pt", "Pt"], "cartesian_positions_angstrom": [[3.854, 5.782, -13.702], [3.851, 1.935, -13.702], [7.695, 5.782, -13.702], [7.698, 1.936, -13.701], [1.927, 3.859, -13.655], [1.928, 0.016, -13.654], [5.774, 3.861, -13.654], [5.774, 0.012, -13.654], [1.928, 5.784, -11.766], [5.775, 1.938, -11.762], [1.928, 1.938, -11.758], [3.851, 3.862, -11.714], [7.698, 3.862, -11.714], [5.775, 5.784, -11.756], [3.852, 0.015, -11.714], [7.698, 0.015, -11.713], [0.007, 5.786, -10.197], [3.848, 5.786, -10.197], [7.696, 1.94, -10.197], [3.852, 1.94, -10.197], [5.775, 5.773, -8.841], [1.927, 1.926, -8.839], [5.775, 1.926, -8.837], [1.927, 5.773, -8.835], [5.774, 3.85, -7.488], [5.774, 7.694, -7.488], [1.926, 7.695, -7.489], [1.926, 3.848, -7.489], [3.848, 3.848, -6.126], [3.848, 0.001, -6.126], [0.004, 3.848, -6.124], [0.004, 0.001, -6.124], [3.846, 5.77, -4.76], [3.846, 1.923, -4.76], [0.0, 5.77, -4.76], [0.0, 1.923, -4.76], [5.77, 1.923, -3.4], [5.77, 5.77, -3.4], [1.923, 1.923, -3.4], [1.923, 5.77, -3.4], [5.77, 3.846, -2.04], [5.77, 7.693, -2.04], [1.923, 3.846, -2.04], [1.923, 7.693, -2.04], [0.0, 0.0, -0.68], [0.0, 3.846, -0.68], [3.846, 0.0, -0.68], [3.846, 3.846, -0.68], [0.0, 1.923, 0.68], [0.0, 5.77, 0.68], [3.846, 1.923, 0.68], [3.846, 5.77, 0.68], [1.923, 5.77, 2.04], [1.923, 1.923, 2.04], [5.77, 5.77, 2.04], [5.77, 1.923, 2.04], [1.923, 7.693, 3.4], [1.923, 3.846, 3.4], [5.77, 7.693, 3.4], [5.77, 3.846, 3.4], [3.846, 3.846, 4.76], [3.846, 0.0, 4.76], [0.0, 3.846, 4.76], [0.0, 0.0, 4.76], [3.846, 5.769, 6.124], [3.846, 1.922, 6.124], [7.692, 5.769, 6.124], [7.692, 1.922, 6.124], [1.922, 5.765, 7.487], [5.768, 5.763, 7.488], [1.922, 1.917, 7.487], [5.769, 1.919, 7.488], [1.922, 3.84, 8.833], [5.768, 7.686, 8.834], [1.922, 7.686, 8.836], [5.768, 3.84, 8.838], [0.0, 3.846, 10.193], [3.841, 3.846, 10.193], [3.845, -0.0, 10.193], [7.689, -0.0, 10.193], [5.768, 3.844, 11.746], [3.843, 1.921, 11.713], [7.69, 1.921, 11.713], [3.843, 5.768, 11.713], [7.69, 5.768, 11.713], [1.921, -0.002, 11.75], [1.921, 3.844, 11.756], [5.768, -0.002, 11.755], [5.766, 1.922, 13.647], [5.766, 5.765, 13.647], [1.919, 1.92, 13.648], [1.919, 5.768, 13.648], [3.847, 3.844, 13.696], [7.689, 3.845, 13.696], [3.844, -0.002, 13.696], [-0.001, -0.002, 13.696], [5.769, -0.001, 15.598], [3.846, 5.768, 15.578], [5.769, 3.845, 15.598], [3.846, 1.922, 15.579], [1.922, -0.001, 15.598], [7.692, 5.768, 15.578], [1.922, 3.845, 15.598], [7.692, 1.922, 15.579], [3.843, -0.002, 17.518], [1.919, 5.767, 17.51], [3.843, 3.844, 17.518], [1.92, 1.921, 17.51], [7.689, -0.003, 17.518], [5.766, 5.767, 17.51], [7.69, 3.844, 17.518], [5.766, 1.92, 17.51], [5.768, -0.001, 19.452], [3.845, 5.768, 19.432], [5.768, 3.845, 19.452], [3.845, 1.922, 19.433], [1.922, -0.001, 19.452], [7.692, 5.768, 19.433], [1.922, 3.845, 19.452], [7.692, 1.922, 19.432]]}, "structure_relaxed_in_r2scan": {"lattice_angstrom": [[7.693, 0.0, 0.0], [0.0, 7.693, 0.0], [1.915, -3.854, 35.06]], "species": ["V", "V", "V", "V", "V", "V", "V", "V", "Pt", "Pt", "Pt", "Pt", "Pt", "Pt", "Pt", "Pt", "Si", "Si", "Si", "Si", "Si", "Si", "Si", "Si", "Si", "Si", "Si", "Si", "Si", "Si", "Si", "Si", "Si", "Si", "Si", "Si", "Si", "Si", "Si", "Si", "Si", "Si", "Si", "Si", "Si", "Si", "Si", "Si", "Si", "Si", "Si", "Si", "Si", "Si", "Si", "Si", "Si", "Si", "Si", "Si", "Si", "Si", "Si", "Si", "Si", "Si", "Si", "Si", "Si", "Si", "Si", "Si", "Si", "Si", "Si", "Si", "Si", "Si", "Si", "Si", "Pt", "Pt", "Pt", "Pt", "Pt", "Pt", "Pt", "Pt", "V", "V", "V", "V", "V", "V", "V", "V", "Pt", "Pt", "Pt", "Pt", "Pt", "Pt", "Pt", "Pt", "V", "V", "V", "V", "V", "V", "V", "V", "Pt", "Pt", "Pt", "Pt", "Pt", "Pt", "Pt", "Pt"], "cartesian_positions_angstrom": [[3.853, 5.775, -13.716], [3.853, 1.928, -13.716], [7.699, 5.775, -13.716], [7.699, 1.928, -13.716], [1.93, 3.852, -13.624], [1.93, 0.006, -13.624], [5.776, 3.852, -13.624], [5.776, 0.006, -13.624], [1.929, 5.775, -11.765], [5.776, 1.929, -11.764], [1.929, 1.929, -11.764], [3.853, 3.852, -11.787], [7.699, 3.852, -11.787], [5.776, 5.775, -11.764], [3.853, 0.005, -11.787], [7.699, 0.005, -11.787], [0.006, 5.775, -10.214], [3.851, 5.775, -10.214], [7.698, 1.928, -10.214], [3.852, 1.928, -10.214], [5.775, 5.772, -8.843], [1.929, 1.926, -8.842], [5.775, 1.926, -8.842], [1.929, 5.772, -8.841], [5.773, 3.849, -7.495], [5.773, 7.695, -7.495], [1.927, 7.696, -7.493], [1.927, 3.849, -7.493], [3.851, 3.847, -6.129], [3.851, 0.0, -6.129], [0.003, 3.847, -6.129], [0.003, 0.0, -6.129], [3.846, 5.77, -4.76], [3.846, 1.923, -4.76], [0.0, 5.77, -4.76], [0.0, 1.923, -4.76], [5.77, 1.923, -3.4], [5.77, 5.77, -3.4], [1.923, 1.923, -3.4], [1.923, 5.77, -3.4], [5.77, 3.846, -2.04], [5.77, 7.693, -2.04], [1.923, 3.846, -2.04], [1.923, 7.693, -2.04], [0.0, 0.0, -0.68], [0.0, 3.846, -0.68], [3.846, 0.0, -0.68], [3.846, 3.846, -0.68], [0.0, 1.923, 0.68], [0.0, 5.77, 0.68], [3.846, 1.923, 0.68], [3.846, 5.77, 0.68], [1.923, 5.77, 2.04], [1.923, 1.923, 2.04], [5.77, 5.77, 2.04], [5.77, 1.923, 2.04], [1.923, 7.693, 3.4], [1.923, 3.846, 3.4], [5.77, 7.693, 3.4], [5.77, 3.846, 3.4], [3.846, 3.846, 4.76], [3.846, 0.0, 4.76], [0.0, 3.846, 4.76], [0.0, 0.0, 4.76], [3.846, 5.77, 6.129], [3.846, 1.923, 6.129], [7.692, 5.77, 6.129], [7.692, 1.923, 6.129], [1.923, 5.77, 7.495], [5.769, 5.77, 7.495], [1.923, 1.924, 7.495], [5.769, 1.924, 7.496], [1.922, 3.847, 8.843], [5.769, 7.693, 8.844], [1.922, 7.693, 8.844], [5.769, 3.847, 8.845], [-0.001, 3.845, 10.215], [3.844, 3.845, 10.215], [3.845, -0.001, 10.215], [7.691, -0.001, 10.215], [5.768, 3.845, 11.762], [3.845, 1.921, 11.787], [7.691, 1.921, 11.787], [3.845, 5.768, 11.787], [7.691, 5.768, 11.787], [1.921, -0.002, 11.763], [1.921, 3.845, 11.764], [5.768, -0.002, 11.763], [5.768, 1.921, 13.623], [5.768, 5.768, 13.623], [1.921, 1.921, 13.623], [1.921, 5.768, 13.623], [3.845, 3.845, 13.714], [7.691, 3.845, 13.714], [3.845, -0.002, 13.714], [-0.002, -0.002, 13.714], [5.768, -0.002, 15.589], [3.845, 5.768, 15.606], [5.768, 3.844, 15.589], [3.845, 1.921, 15.606], [1.921, -0.002, 15.589], [7.691, 5.768, 15.606], [1.921, 3.844, 15.589], [7.691, 1.921, 15.606], [3.844, -0.002, 17.54], [1.921, 5.768, 17.516], [3.844, 3.844, 17.54], [1.921, 1.921, 17.516], [7.691, -0.002, 17.54], [5.768, 5.768, 17.516], [7.691, 3.844, 17.54], [5.768, 1.921, 17.516], [5.768, -0.002, 19.451], [3.844, 5.768, 19.468], [5.768, 3.844, 19.451], [3.844, 1.921, 19.468], [1.921, -0.002, 19.451], [7.691, 5.768, 19.468], [1.921, 3.844, 19.451], [7.691, 1.921, 19.468]]}}, {"contact_face": "(110)", "contact_strains_percent": [1.3, -1.0], "area_angstrom2": 59.2, "formula": "Pt30Si72V20", "electron_barrier_eV": 0.24, "hole_barrier_eV": 0.88, "interface_energy_J_per_m2": 0.35, "rough_electron_barriers_at_the_semiconductors_upper_and_lower_faces_from_the_field_in_its_middle_eV": [0.36, 0.12], "depth_of_the_deepest_atom_whose_bonding_differs_from_the_bulks_angstrom": 4.1, "k_mesh": [4, 4, 1], "largest_force_eV_per_angstrom": 0.072, "relaxation_settled": true, "thickest_mixed_layer_angstrom": 2.3, "contact_atoms": 50, "contact_atoms_over_3.6_angstrom_from_the_semiconductors": 17, "structure_from_the_learned_potential": {"lattice_angstrom": [[7.693, 0.0, 0.0], [0.0, 7.693, 0.0], [1.919, -3.431, 35.472]], "species": ["V", "V", "V", "V", "Pt", "Pt", "Pt", "Pt", "Si", "Si", "Si", "Si", "Pt", "Pt", "Pt", "Pt", "Si", "Si", "Si", "Si", "Si", "Si", "Si", "Si", "Si", "Si", "Si", "Si", "Si", "Si", "Si", "Si", "Si", "Si", "Si", "Si", "Si", "Si", "Si", "Si", "Si", "Si", "Si", "Si", "Si", "Si", "Si", "Si", "Si", "Si", "Si", "Si", "Si", "Si", "Si", "Si", "Si", "Si", "Si", "Si", "Si", "Si", "Si", "Si", "Si", "Si", "Si", "Si", "Si", "Si", "Si", "Si", "Si", "Si", "Si", "Si", "Si", "Si", "Pt", "Si", "Pt", "Si", "Pt", "Pt", "Pt", "Pt", "Si", "Si", "Si", "Si", "Pt", "Pt", "Pt", "Pt", "V", "V", "V", "V", "V", "V", "V", "V", "Pt", "Pt", "Pt", "Pt", "V", "V", "V", "V", "Pt", "Pt", "Pt", "Pt", "V", "V", "V", "V", "Pt", "Pt", "Pt", "Pt"], "cartesian_positions_angstrom": [[3.88, 3.309, -15.111], [3.88, 7.158, -15.11], [7.658, 3.309, -15.11], [7.658, 7.158, -15.109], [1.922, 1.265, -14.886], [1.922, 5.111, -14.877], [5.769, 1.385, -14.846], [5.769, 5.234, -14.84], [1.924, 7.029, -13.506], [1.924, 3.177, -13.506], [5.767, 3.436, -13.337], [5.767, 7.285, -13.333], [3.944, 5.816, -12.694], [7.596, 1.978, -12.693], [3.946, 1.968, -12.693], [7.598, 5.826, -12.694], [3.123, 3.895, -11.408], [3.122, 0.049, -11.406], [0.722, 0.054, -11.407], [0.721, 3.899, -11.408], [3.846, 5.858, -10.199], [3.847, 2.013, -10.198], [7.697, 5.861, -10.198], [7.697, 2.016, -10.197], [5.771, 5.801, -8.87], [5.771, 1.954, -8.87], [1.926, 1.875, -8.824], [1.926, 5.72, -8.824], [5.772, 3.872, -7.495], [5.772, 0.027, -7.496], [1.925, 3.808, -7.468], [1.925, 7.655, -7.469], [3.851, 3.847, -6.122], [3.85, 0.0, -6.122], [-0.001, 3.847, -6.121], [-0.001, 0.0, -6.122], [3.846, 5.77, -4.76], [3.846, 1.923, -4.76], [0.0, 5.77, -4.76], [0.0, 1.923, -4.76], [5.77, 1.923, -3.4], [5.77, 5.77, -3.4], [1.923, 1.923, -3.4], [1.923, 5.77, -3.4], [5.77, 3.846, -2.04], [5.77, 7.693, -2.04], [1.923, 3.846, -2.04], [1.923, 7.693, -2.04], [0.0, 0.0, -0.68], [0.0, 3.846, -0.68], [3.846, 0.0, -0.68], [3.846, 3.846, -0.68], [0.0, 1.923, 0.68], [0.0, 5.77, 0.68], [3.846, 1.923, 0.68], [3.846, 5.77, 0.68], [1.923, 5.77, 2.04], [1.923, 1.923, 2.04], [5.77, 5.77, 2.04], [5.77, 1.923, 2.04], [1.923, 7.693, 3.4], [1.923, 3.846, 3.4], [5.77, 7.693, 3.4], [5.77, 3.846, 3.4], [3.846, 3.846, 4.76], [3.846, 0.0, 4.76], [0.0, 3.846, 4.76], [0.0, 0.0, 4.76], [3.844, 5.768, 6.184], [3.847, 1.94, 6.13], [7.693, 5.81, 6.095], [7.696, 1.888, 6.076], [1.86, 5.628, 7.539], [5.827, 5.631, 7.536], [1.907, 1.858, 7.439], [5.791, 1.856, 7.436], [1.196, 3.704, 8.678], [6.491, 3.705, 8.676], [3.846, 6.364, 8.885], [5.767, 7.837, 9.009], [0.0, 6.431, 9.122], [1.926, 7.838, 9.009], [1.977, 4.795, 10.628], [5.713, 4.797, 10.628], [5.691, 1.37, 11.02], [1.992, 1.371, 11.02], [-0.004, 7.656, 11.168], [3.842, 7.485, 11.017], [3.846, 3.496, 11.255], [-0.001, 3.712, 11.403], [-0.002, 5.788, 12.741], [3.844, 5.712, 12.697], [-0.003, 1.854, 12.907], [3.844, 1.827, 12.99], [5.744, 7.544, 13.093], [1.95, 7.544, 13.092], [1.942, 3.702, 13.106], [5.75, 3.702, 13.106], [3.84, 7.536, 14.835], [3.84, 3.726, 14.827], [-0.007, 7.558, 14.839], [-0.006, 3.732, 14.81], [5.759, 5.62, 14.776], [5.775, 1.77, 14.847], [1.926, 5.62, 14.776], [1.91, 1.77, 14.846], [1.918, 7.554, 16.721], [1.918, 3.716, 16.724], [5.765, 7.555, 16.721], [5.766, 3.717, 16.724], [3.842, 5.63, 16.728], [3.843, 1.782, 16.75], [-0.004, 5.641, 16.713], [-0.004, 1.799, 16.744], [-0.006, 7.568, 18.624], [-0.006, 3.724, 18.623], [3.84, 7.537, 18.624], [3.839, 3.692, 18.621], [1.909, 5.651, 18.646], [1.91, 1.805, 18.658], [5.775, 5.652, 18.646], [5.774, 1.806, 18.657]]}, "structure_relaxed_in_r2scan": {"lattice_angstrom": [[7.693, 0.0, 0.0], [0.0, 7.693, 0.0], [1.92, -3.512, 35.522]], "species": ["V", "V", "V", "V", "Pt", "Pt", "Pt", "Pt", "Si", "Si", "Si", "Si", "Pt", "Pt", "Pt", "Pt", "Si", "Si", "Si", "Si", "Si", "Si", "Si", "Si", "Si", "Si", "Si", "Si", "Si", "Si", "Si", "Si", "Si", "Si", "Si", "Si", "Si", "Si", "Si", "Si", "Si", "Si", "Si", "Si", "Si", "Si", "Si", "Si", "Si", "Si", "Si", "Si", "Si", "Si", "Si", "Si", "Si", "Si", "Si", "Si", "Si", "Si", "Si", "Si", "Si", "Si", "Si", "Si", "Si", "Si", "Si", "Si", "Si", "Si", "Si", "Si", "Si", "Si", "Pt", "Si", "Pt", "Si", "Pt", "Pt", "Pt", "Pt", "Si", "Si", "Si", "Si", "Pt", "Pt", "Pt", "Pt", "V", "V", "V", "V", "V", "V", "V", "V", "Pt", "Pt", "Pt", "Pt", "V", "V", "V", "V", "Pt", "Pt", "Pt", "Pt", "V", "V", "V", "V", "Pt", "Pt", "Pt", "Pt"], "cartesian_positions_angstrom": [[3.866, 3.329, -15.124], [3.865, 7.179, -15.128], [7.675, 3.329, -15.123], [7.675, 7.179, -15.128], [1.924, 1.305, -14.942], [1.924, 5.158, -14.921], [5.77, 1.359, -14.895], [5.77, 5.212, -14.883], [1.924, 7.087, -13.515], [1.923, 3.226, -13.52], [5.77, 3.36, -13.43], [5.77, 7.212, -13.424], [3.906, 5.874, -12.706], [7.629, 2.021, -12.705], [3.91, 2.022, -12.705], [7.635, 5.873, -12.706], [3.118, 3.92, -11.399], [3.116, 0.076, -11.388], [0.731, 0.076, -11.388], [0.73, 3.92, -11.399], [3.855, 5.892, -10.207], [3.854, 2.049, -10.204], [7.686, 5.891, -10.207], [7.687, 2.049, -10.204], [5.77, 5.802, -8.863], [5.77, 1.957, -8.861], [1.924, 1.856, -8.845], [1.924, 5.7, -8.848], [5.77, 3.872, -7.493], [5.77, 0.025, -7.494], [1.924, 3.794, -7.489], [1.924, 7.639, -7.49], [3.845, 3.846, -6.126], [3.845, -0.001, -6.126], [0.002, 3.846, -6.125], [0.003, -0.001, -6.126], [3.846, 5.77, -4.76], [3.846, 1.923, -4.76], [0.0, 5.77, -4.76], [0.0, 1.923, -4.76], [5.77, 1.923, -3.4], [5.77, 5.77, -3.4], [1.923, 1.923, -3.4], [1.923, 5.77, -3.4], [5.77, 3.846, -2.04], [5.77, 7.693, -2.04], [1.923, 3.846, -2.04], [1.923, 7.693, -2.04], [0.0, 0.0, -0.68], [0.0, 3.846, -0.68], [3.846, 0.0, -0.68], [3.846, 3.846, -0.68], [0.0, 1.923, 0.68], [0.0, 5.77, 0.68], [3.846, 1.923, 0.68], [3.846, 5.77, 0.68], [1.923, 5.77, 2.04], [1.923, 1.923, 2.04], [5.77, 5.77, 2.04], [5.77, 1.923, 2.04], [1.923, 7.693, 3.4], [1.923, 3.846, 3.4], [5.77, 7.693, 3.4], [5.77, 3.846, 3.4], [3.846, 3.846, 4.76], [3.846, 0.0, 4.76], [0.0, 3.846, 4.76], [0.0, 0.0, 4.76], [3.846, 5.759, 6.161], [3.846, 1.943, 6.154], [7.692, 5.816, 6.057], [7.692, 1.896, 6.098], [1.858, 5.745, 7.5], [5.834, 5.745, 7.5], [1.895, 1.91, 7.492], [5.795, 1.91, 7.492], [1.208, 3.825, 8.695], [6.484, 3.825, 8.696], [3.844, 6.299, 9.117], [5.764, 7.804, 9.007], [-0.002, 6.384, 9.309], [1.925, 7.805, 9.007], [1.959, 4.771, 10.742], [5.73, 4.771, 10.742], [5.71, 1.35, 11.044], [1.978, 1.35, 11.044], [-0.003, 7.624, 11.307], [3.844, 7.5, 11.175], [3.844, 3.469, 11.35], [-0.002, 3.621, 11.463], [-0.003, 5.695, 12.826], [3.844, 5.648, 12.793], [-0.003, 1.794, 13.016], [3.844, 1.762, 13.068], [5.75, 7.484, 13.146], [1.938, 7.484, 13.146], [1.94, 3.62, 13.177], [5.748, 3.62, 13.177], [3.844, 7.476, 14.84], [3.844, 3.664, 14.849], [-0.003, 7.488, 14.841], [-0.003, 3.668, 14.849], [5.762, 5.558, 14.835], [5.776, 1.706, 14.916], [1.926, 5.558, 14.835], [1.912, 1.706, 14.916], [1.933, 7.488, 16.769], [1.927, 3.652, 16.778], [5.755, 7.488, 16.769], [5.761, 3.652, 16.778], [3.844, 5.572, 16.761], [3.844, 1.723, 16.789], [-0.003, 5.576, 16.753], [-0.003, 1.728, 16.795], [-0.003, 7.5, 18.684], [-0.003, 3.656, 18.681], [3.843, 7.49, 18.675], [3.844, 3.646, 18.666], [1.91, 5.6, 18.663], [1.915, 1.747, 18.679], [5.777, 5.6, 18.663], [5.772, 1.747, 18.679]]}}, {"contact_face": "(001)", "contact_strains_percent": [1.3, 1.3], "area_angstrom2": 74.0, "formula": "Pt43Si80V30", "electron_barrier_eV": 0.64, "hole_barrier_eV": 0.48, "interface_energy_J_per_m2": 0.53, "depth_of_the_deepest_atom_whose_bonding_differs_from_the_bulks_angstrom": 4.0, "k_mesh": [4, 4, 1], "largest_force_eV_per_angstrom": 0.076, "relaxation_settled": true, "thickest_mixed_layer_angstrom": 0.6, "contact_atoms": 73, "contact_atoms_over_3.6_angstrom_from_the_semiconductors": 47, "structure_from_the_learned_potential": {"lattice_angstrom": [[3.846, 7.693, 0.0], [-7.693, 3.846, 0.0], [4.325, 0.863, 35.659]], "species": ["V", "V", "V", "V", "V", "V", "V", "V", "V", "V", "Pt", "Pt", "Pt", "Pt", "Pt", "Pt", "Pt", "Pt", "Pt", "Pt", "Si", "Si", "Si", "Si", "Si", "Pt", "Pt", "Si", "Si", "Si", "Si", "Si", "Si", "Si", "Si", "Si", "Si", "Si", "Si", "Si", "Si", "Si", "Si", "Si", "Si", "Si", "Si", "Si", "Si", "Si", "Si", "Si", "Si", "Si", "Si", "Si", "Si", "Si", "Si", "Si", "Si", "Si", "Si", "Si", "Si", "Si", "Si", "Si", "Si", "Si", "Si", "Si", "Si", "Si", "Si", "Si", "Si", "Si", "Si", "Si", "Si", "Si", "Si", "Si", "Si", "Si", "Si", "Si", "Si", "Si", "Si", "Si", "Si", "Si", "Si", "Si", "Si", "Pt", "Si", "Si", "Si", "Si", "Si", "Pt", "Pt", "Pt", "Pt", "Pt", "Pt", "Pt", "Pt", "Pt", "Pt", "V", "V", "V", "V", "V", "V", "V", "V", "V", "V", "Pt", "Pt", "Pt", "Pt", "Pt", "Pt", "Pt", "Pt", "Pt", "Pt", "V", "V", "V", "V", "V", "V", "V", "V", "V", "V", "Pt", "Pt", "Pt", "Pt", "Pt", "Pt", "Pt", "Pt", "Pt", "Pt"], "cartesian_positions_angstrom": [[1.695, 3.771, -14.141], [-1.013, 4.106, -14.126], [-6.513, 4.795, -14.075], [-3.33, 7.289, -14.075], [-3.748, 4.458, -14.078], [-0.588, 6.909, -14.032], [-1.449, 1.371, -14.024], [2.07, 6.509, -14.022], [-0.254, 9.49, -14.018], [-2.987, 9.925, -14.021], [0.122, 2.605, -12.313], [-4.911, 6.061, -12.37], [0.494, 5.254, -12.317], [-2.173, 5.653, -12.344], [-2.558, 2.986, -12.238], [-4.513, 8.78, -12.152], [-5.232, 3.369, -12.171], [-1.835, 8.352, -12.074], [3.592, 7.64, -11.969], [0.806, 7.952, -11.879], [-3.478, 7.076, -10.665], [-3.845, 2.04, -10.326], [0.146, 6.212, -10.206], [0.014, 1.574, -10.163], [-3.824, 10.017, -10.137], [-3.686, 4.718, -10.137], [1.603, 3.756, -10.0], [-5.61, 5.48, -8.98], [-1.872, 5.834, -8.971], [-1.925, 1.928, -8.87], [-1.877, 9.644, -8.869], [1.984, 5.897, -8.763], [-1.903, 3.89, -7.562], [-5.788, 7.642, -7.554], [-1.949, 7.705, -7.532], [1.895, 7.784, -7.39], [-5.743, 3.794, -7.391], [-0.051, 7.698, -6.109], [-3.788, 3.849, -6.119], [-3.861, 7.686, -6.167], [-7.699, 3.853, -6.086], [0.005, 3.842, -6.152], [0.0, 9.616, -4.76], [-3.846, 5.77, -4.76], [-3.846, 9.616, -4.76], [0.0, 1.923, -4.76], [0.0, 5.77, -4.76], [1.923, 5.77, -3.4], [-1.923, 1.923, -3.4], [-1.923, 5.77, -3.4], [-1.923, 9.616, -3.4], [-5.77, 5.77, -3.4], [1.923, 7.693, -2.04], [-1.923, 3.846, -2.04], [-1.923, 7.693, -2.04], [-5.77, 3.846, -2.04], [-5.77, 7.693, -2.04], [-3.846, 7.693, -0.68], [-7.693, 3.846, -0.68], [0.0, 3.846, -0.68], [0.0, 7.693, -0.68], [-3.846, 3.846, -0.68], [-3.846, 9.616, 0.68], [0.0, 1.923, 0.68], [0.0, 5.77, 0.68], [0.0, 9.616, 0.68], [-3.846, 5.77, 0.68], [-1.923, 5.77, 2.04], [-1.923, 9.616, 2.04], [-5.77, 5.77, 2.04], [1.923, 5.77, 2.04], [-1.923, 1.923, 2.04], [-1.923, 7.693, 3.4], [-5.77, 3.846, 3.4], [-5.77, 7.693, 3.4], [1.923, 7.693, 3.4], [-1.923, 3.846, 3.4], [0.0, 3.846, 4.76], [0.0, 7.693, 4.76], [-3.846, 3.846, 4.76], [-3.846, 7.693, 4.76], [-3.846, 11.539, 4.76], [-0.009, 5.764, 6.15], [0.002, 9.621, 6.092], [-3.832, 5.767, 6.14], [-3.926, 9.607, 6.121], [0.063, 1.931, 6.126], [-1.963, 9.689, 7.374], [-1.894, 1.872, 7.409], [-1.926, 5.734, 7.526], [-5.718, 5.809, 7.545], [1.862, 5.722, 7.561], [-1.836, 7.823, 8.759], [-5.78, 3.846, 8.823], [1.963, 7.685, 8.84], [-1.783, 3.663, 8.909], [-5.745, 7.687, 9.017], [-2.33, 5.777, 9.968], [-3.83, 3.568, 10.092], [0.054, 8.06, 10.125], [-3.728, 8.168, 10.174], [-0.004, 0.037, 10.268], [0.014, 2.945, 10.345], [1.799, 3.868, 11.672], [-2.933, 9.924, 11.812], [-0.166, 9.638, 11.873], [-1.292, 1.561, 11.953], [2.097, 6.552, 11.979], [-6.291, 4.993, 12.006], [-0.946, 4.286, 12.111], [-0.564, 6.925, 12.126], [-3.632, 4.623, 12.22], [-3.241, 7.25, 12.255], [3.682, 7.666, 13.85], [0.245, 2.702, 13.851], [-4.432, 8.893, 13.859], [0.651, 5.342, 13.87], [1.01, 8.086, 13.879], [-5.236, 3.404, 13.878], [-2.478, 3.019, 13.898], [-1.683, 8.524, 13.897], [-4.878, 6.208, 13.919], [-2.059, 5.757, 14.035], [2.14, 6.538, 15.812], [1.752, 3.849, 15.825], [-6.332, 4.998, 15.807], [-2.866, 9.999, 15.814], [-0.543, 6.925, 15.829], [-0.933, 4.219, 15.828], [-1.32, 1.531, 15.8], [-3.249, 7.312, 15.84], [-3.642, 4.611, 15.82], [-0.168, 9.614, 15.828], [0.606, 5.384, 17.755], [0.216, 2.678, 17.746], [3.66, 7.694, 17.748], [-4.417, 8.857, 17.757], [-2.081, 5.76, 17.742], [-2.459, 3.068, 17.737], [0.999, 8.074, 17.755], [-4.801, 6.148, 17.737], [-5.192, 3.458, 17.735], [-1.71, 8.456, 17.746], [2.14, 6.543, 19.699], [1.749, 3.838, 19.678], [-6.325, 4.999, 19.675], [-2.86, 10.007, 19.665], [-0.555, 6.914, 19.676], [-0.945, 4.221, 19.682], [-1.321, 1.54, 19.688], [-3.251, 7.297, 19.659], [-3.639, 4.609, 19.641], [-0.167, 9.62, 19.656]]}, "structure_relaxed_in_r2scan": {"lattice_angstrom": [[3.846, 7.693, 0.0], [-7.693, 3.846, 0.0], [4.264, 0.842, 35.592]], "species": ["V", "V", "V", "V", "V", "V", "V", "V", "V", "V", "Pt", "Pt", "Pt", "Pt", "Pt", "Pt", "Pt", "Pt", "Pt", "Pt", "Si", "Si", "Si", "Si", "Si", "Pt", "Pt", "Si", "Si", "Si", "Si", "Si", "Si", "Si", "Si", "Si", "Si", "Si", "Si", "Si", "Si", "Si", "Si", "Si", "Si", "Si", "Si", "Si", "Si", "Si", "Si", "Si", "Si", "Si", "Si", "Si", "Si", "Si", "Si", "Si", "Si", "Si", "Si", "Si", "Si", "Si", "Si", "Si", "Si", "Si", "Si", "Si", "Si", "Si", "Si", "Si", "Si", "Si", "Si", "Si", "Si", "Si", "Si", "Si", "Si", "Si", "Si", "Si", "Si", "Si", "Si", "Si", "Si", "Si", "Si", "Si", "Si", "Pt", "Si", "Si", "Si", "Si", "Si", "Pt", "Pt", "Pt", "Pt", "Pt", "Pt", "Pt", "Pt", "Pt", "Pt", "V", "V", "V", "V", "V", "V", "V", "V", "V", "V", "Pt", "Pt", "Pt", "Pt", "Pt", "Pt", "Pt", "Pt", "Pt", "Pt", "V", "V", "V", "V", "V", "V", "V", "V", "V", "V", "Pt", "Pt", "Pt", "Pt", "Pt", "Pt", "Pt", "Pt", "Pt", "Pt"], "cartesian_positions_angstrom": [[1.736, 3.756, -14.084], [-0.969, 4.151, -14.058], [-6.436, 4.864, -14.045], [-3.267, 7.221, -14.045], [-3.685, 4.508, -14.034], [-0.566, 6.873, -13.994], [-1.396, 1.421, -13.976], [2.095, 6.501, -13.997], [-0.218, 9.533, -13.985], [-2.887, 9.928, -13.983], [0.17, 2.611, -12.268], [-4.846, 6.083, -12.297], [0.553, 5.27, -12.263], [-2.119, 5.666, -12.201], [-2.511, 3.001, -12.201], [-4.439, 8.799, -12.178], [-5.185, 3.381, -12.161], [-1.779, 8.362, -12.112], [3.635, 7.636, -12.025], [0.862, 7.975, -11.942], [-3.454, 7.15, -10.6], [-3.886, 2.027, -10.348], [0.15, 6.275, -10.185], [0.033, 1.543, -10.14], [-3.848, 10.054, -10.115], [-3.657, 4.738, -10.069], [1.802, 3.762, -10.017], [-5.619, 5.488, -8.948], [-1.835, 5.827, -8.955], [-1.947, 1.916, -8.91], [-1.895, 9.636, -8.872], [1.983, 5.899, -8.742], [-1.904, 3.872, -7.574], [-5.776, 7.643, -7.546], [-1.958, 7.702, -7.526], [1.88, 7.794, -7.395], [-5.738, 3.782, -7.386], [-0.056, 7.697, -6.107], [-3.783, 3.847, -6.116], [-3.868, 7.685, -6.157], [-7.702, 3.854, -6.092], [0.002, 3.84, -6.162], [0.0, 9.616, -4.76], [-3.846, 5.77, -4.76], [-3.846, 9.616, -4.76], [0.0, 1.923, -4.76], [0.0, 5.77, -4.76], [1.923, 5.77, -3.4], [-1.923, 1.923, -3.4], [-1.923, 5.77, -3.4], [-1.923, 9.616, -3.4], [-5.77, 5.77, -3.4], [1.923, 7.693, -2.04], [-1.923, 3.846, -2.04], [-1.923, 7.693, -2.04], [-5.77, 3.846, -2.04], [-5.77, 7.693, -2.04], [-3.846, 7.693, -0.68], [-7.693, 3.846, -0.68], [0.0, 3.846, -0.68], [0.0, 7.693, -0.68], [-3.846, 3.846, -0.68], [-3.846, 9.616, 0.68], [0.0, 1.923, 0.68], [0.0, 5.77, 0.68], [0.0, 9.616, 0.68], [-3.846, 5.77, 0.68], [-1.923, 5.77, 2.04], [-1.923, 9.616, 2.04], [-5.77, 5.77, 2.04], [1.923, 5.77, 2.04], [-1.923, 1.923, 2.04], [-1.923, 7.693, 3.4], [-5.77, 3.846, 3.4], [-5.77, 7.693, 3.4], [1.923, 7.693, 3.4], [-1.923, 3.846, 3.4], [0.0, 3.846, 4.76], [0.0, 7.693, 4.76], [-3.846, 3.846, 4.76], [-3.846, 7.693, 4.76], [-3.846, 11.539, 4.76], [-0.019, 5.765, 6.143], [0.016, 9.628, 6.102], [-3.825, 5.76, 6.137], [-3.94, 9.606, 6.115], [0.068, 1.935, 6.127], [-1.973, 9.692, 7.353], [-1.874, 1.892, 7.432], [-1.923, 5.723, 7.519], [-5.707, 5.798, 7.545], [1.847, 5.729, 7.56], [-1.831, 7.82, 8.708], [-5.79, 3.828, 8.826], [1.95, 7.692, 8.856], [-1.74, 3.673, 8.958], [-5.749, 7.685, 9.01], [-2.299, 5.78, 9.949], [-3.828, 3.506, 10.06], [0.016, 8.061, 10.099], [-3.723, 8.203, 10.105], [-0.018, -0.025, 10.27], [0.108, 2.909, 10.346], [1.768, 3.854, 11.857], [-2.923, 9.942, 11.869], [-0.171, 9.618, 11.918], [-1.308, 1.541, 11.97], [2.109, 6.541, 11.982], [-6.325, 4.986, 11.958], [-0.964, 4.26, 12.035], [-0.556, 6.908, 12.106], [-3.653, 4.621, 12.161], [-3.258, 7.256, 12.173], [3.663, 7.667, 13.821], [0.214, 2.678, 13.833], [-4.404, 8.889, 13.853], [0.598, 5.322, 13.822], [0.977, 8.065, 13.857], [-5.211, 3.422, 13.845], [-2.5, 3.037, 13.866], [-1.683, 8.478, 13.869], [-4.849, 6.19, 13.88], [-2.078, 5.752, 13.979], [2.131, 6.531, 15.78], [1.744, 3.838, 15.789], [-6.342, 4.988, 15.776], [-2.873, 9.994, 15.794], [-0.554, 6.911, 15.819], [-0.943, 4.207, 15.798], [-1.331, 1.523, 15.783], [-3.257, 7.305, 15.811], [-3.651, 4.603, 15.81], [-0.179, 9.605, 15.799], [0.599, 5.368, 17.722], [0.206, 2.675, 17.712], [3.666, 7.687, 17.717], [-4.418, 8.844, 17.717], [-2.1, 5.746, 17.72], [-2.481, 3.058, 17.715], [0.984, 8.071, 17.726], [-4.804, 6.142, 17.713], [-5.193, 3.459, 17.717], [-1.718, 8.456, 17.716], [2.134, 6.531, 19.65], [1.74, 3.83, 19.64], [-6.336, 4.991, 19.652], [-2.869, 9.998, 19.622], [-0.565, 6.907, 19.624], [-0.952, 4.214, 19.642], [-1.331, 1.532, 19.651], [-3.264, 7.292, 19.62], [-3.648, 4.604, 19.633], [-0.175, 9.61, 19.644]]}}], "notes_on_the_results": {"notes": ["in 1 of its 3 cells the two crystals have mixed, so the interface isn't abrupt: the barrier there is that of the mixed layer found, and not of the contact's own crystal and face, and the interface energy includes the heat of that reaction, as far as this thin cell and short search let it go", "the search could add or remove atoms at the chemical potentials given, as if from a reservoir, and the interface energy includes what that gained; had the two crystals been their only source, with pure elements left over, the same cells would give 1.12 J/m², or less if those elements reacted in turn"]}, "run_times": ["structure search with the learned potential PET-MAD, 8 runs (94 to 158 atoms): 680 to 1,084 s each on 16 vCPUs (AMD EPYC).", "r²SCAN relaxation in our DFT code, 3 runs (120 to 153 atoms): 87 to 322 s each on 16 vCPUs (AMD EPYC, Intel Xeon).", "r²SCAN single point in our DFT code (120 atoms): 535 s on 16 vCPUs (AMD EPYC).", "r²SCAN single point in our DFT code, 2 runs (122 to 153 atoms): 93 to 188 s each on 16 vCPUs (AMD EPYC)."]}